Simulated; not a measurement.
{"formula": "ScCu8Zn4", "space_group": "I4/mmm", "property": "optical response and colour of a metal", "method": {"name": "r²SCAN", "program": "dft", "known_error": "In our tests on 21 metals, its reflectance near 633 nm missed the measured one by 4 percentage points in the median, but by 19 to 28 in copper, TiN and AuAl₂, and in an earlier test by 38 in VN."}, "notes": ["The spectrum is that of independent particles, without local fields or spin–orbit coupling. The free electrons' damping isn't calculated, but taken as 0.1 eV. The transitions between bands are smeared by 0.1 eV, and their lifetimes, which would smooth peaks and dips, are left out.", "A reflectance is a flat surface's at normal incidence, and the colour is that of its mirror reflection in daylight. They and ε are means over polarisations. The film is free-standing and has that mean ε, and the sunlight is AM1.5G. The sphere is far smaller than the wavelength, and a value for a range is a mean over photon energy.", "r²SCAN puts the filled d bands of Cu too high, so any transitions from them begin too low, in a true metal by some tenths of an eV.", "The lowest plasmon is taken as the first energy at which ε₁ rises through zero with an ε₂ under 2, or under 5 if that zero is sharp. The strongest peak of energy loss can lie far higher. Over 8 eV ε₁ often grazes zero, so the plasmon can be many eV wide, and another zero could have counted. Its energy hasn't been tested against measurement."], "values": {"unscreened_plasma_energy_of_free_electrons_eV": 5.83, "least_unscreened_plasma_energy_over_polarisations_eV": 5.3, "polarisation_of_plasmon_and_onset": "across c", "lowest_plasmon_eV": 12.02, "interband_onset_eV": null, "reflectance_percent": {"450 nm": 60, "550 nm": 61, "633 nm": 75, "650 nm": 76}, "permittivity_at_633_nm": {"ε1": -14, "ε2": 11}, "interband_ε2": {"0.5 eV": 110, "0.75 eV": 81, "1 eV": 51, "1.25 eV": 27, "1.5 eV": 18, "2 eV": 11, "3 eV": 10, "5 eV": 4.6}, "plasmonic_quality_−ε1/ε2_at_633_nm": 1.2, "colour_CIELAB": {"L*": 84, "a*": 8, "b*": 4, "C*": 9}, "sunlight_absorbed_by_an_opaque_piece_percent": 26, "daylight_through_a_10_nm_film_percent": 33, "width_of_hyperbolic_range_eV": 0.0, "absorption_of_a_small_sphere_in_water_um2_per_um3": {"400 to 700 nm": 19, "700 to 1350 nm": 2.6}, "mean_interband_ε2_from_800_to_2500_nm": 54}, "structure": {"cell": {"a": 8.429, "c": 4.802}, "sites": [["Sc", "2a", 0, 0, 0], ["Cu", "8i", 0.3551, 0, 0], ["Cu", "8j", 0.2849, 0.5, 0], ["Zn", "8f", 0.25, 0.25, 0.25]], "relaxed_in": "r²SCAN", "starting_structure": "a calculated one from the Alexandria database"}, "ground_state": {"method": "r²SCAN", "program": "dft", "energy_above_hull_meV_per_atom": 55, "magnetic_order": "none"}, "notes_on_the_results": {"notes": ["The free electrons' plasma energy is 5.83 eV (6.1 across c and 5.3 along c). The plasmon is given for light polarised across c, where the crystal conducts best. With the transitions between bands, the lowest plasmon lies at 12.02 eV, where that polarisation's ε₁ rises through zero and ε₂, with the free electrons' part, is 1.3.", "Up to 8 eV, the mean ε₂ of the transitions between bands has a local peak of 13 at 2.6 eV. For light polarised across c, the ε₂ of the transitions between bands is already over 1 at 0.3 eV, the lowest energy that is looked at, so no onset is given. A clear window, in which it stays under 1 just above the plasmon, is looked for only where the plasmon lies under 5 eV.", "At 633 nm, depending on the polarisation, it reflects 75% across c and 73% along c, a contrast of 2 points.", "The absorption of a small sphere of it in water has no strong, clear peak between 0.5 and 5 eV, but rises to 114 μm² per μm³ by 5 eV. The sphere's plasmon needs ε₁ near −3.5 and a small ε₂."]}, "run_times": {"this_property": ["r²SCAN single point with independent-particle optics (13 atoms, 360 k-points, 167 bands, k·p interpolation between the k-points): 2.6 min on 4 vCPUs (Intel Xeon)."]}}